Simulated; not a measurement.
{"material": "amorphous SiO₂/largely crystalline HfO₂ with an oxide layer of 75% Sc and 25% Ge", "family": "dipole layers between amorphous silica and largely crystalline hafnia", "design": {"dopant": "Ge", "codopant": "Sc", "share": 75}, "added_cations_1e14_per_cm2": {"Ge": 1.81, "Sc": 5.44}, "method": "Learned potentials made this structure. NEP89 quenched the two films, and PET-MAD relaxed them, and then, with every mass set to 25 u, melted the middle of the stack at 5000 K, held it at 3200 K for 4.5 ps, cooled it to 1400 K in 9 ps and then to 100 K, and relaxed it. r²SCAN at 500 eV (PAW, Γ point, dipole correction) then relaxed it for up to 12 steps, towards 0.12 eV/Å. Atoms tagged 0 stayed where the potentials put them, and those tagged 2 moved as one body. The undoped stacks' and crystalline oxides' values were calculated beforehand in the DFT code, with the same PAW files. A threshold shift is the vacuum step of a blank, which is the same stack with a layer of HfO₂, less this stack's.", "check_against_measurements": "This method missed its check: for six elements, differences between mean shifts were 0.32 V off, where 0.25 was allowed and predicting no change gives 0.44. That supports a large change's direction, and not its size. The other quantities are unchecked. No measured shift was compared for Ge. Measured with Sc alone, in other stacks: −0.05 V for a whole film of its oxide, with fixed charge taken out (Adachi et al., ECS Transactions 11(4), 157, 2007).", "limits": "There is no silicon channel, gate metal or fixed charge, and the layer was put at the interface by hand. The potentials have no explicit long-range electrostatics. PET-MAD's energies favour large dipoles more than r²SCAN's do, so it probably exaggerates differences between layers. The slab's free faces can set its gap. The melt's height is fixed by an assumed volume for each oxide, which the added thickness mostly repeats.", "note": "This is one small glass. Its step scatters from glass to glass by 0.6 to 1.2 V, depending on the layer, so only the mean of many is a prediction. A state's shares are as the DFT code divides it among the atoms, and another division would give other shares.", "zero_of_the_shifts": "The blank only adds HfO₂ to HfO₂, which should shift nothing, yet its vacuum step lies 0.26 ± 0.05 V from that of the stack with no layer, for an unknown cause. So the zero of these shifts is unsure by about that much, and those from the blank were mostly more negative than the measured ones. This layer's mean shift is negative from the blank and positive from the stack with no layer, so the calculation doesn't show which way it moves a threshold.", "threshold_shift_of_all_cells_V": {"mean": -0.05, "standard_error": 0.074, "cells": 128, "mean_from_the_stack_with_no_layer": 0.215}, "r2SCAN": {"vacuum_step_hafnia_less_silica_eV": -0.916, "slab_gap_eV": 3.97, "highest_filled_state_shares": {"O": 0.94, "Si": 0.0, "Hf": 0.03, "Ge": 0.01, "Sc": 0.02}, "lowest_empty_state_shares": {"O": 0.44, "Si": 0.01, "Hf": 0.41, "Ge": 0.09, "Sc": 0.06}, "threshold_shift_V": -0.139, "largest_force_left_eV_per_angstrom": 0.113, "dopants": {"Ge": {"effective_coordination_number": 4.32, "oxygen_bond_angstrom": 1.806, "share_of_its_oxygens_on_Si": 0.22, "share_of_its_oxygens_on_Hf": 0.67}, "Sc": {"effective_coordination_number": 4.65, "oxygen_bond_angstrom": 2.061, "share_of_its_oxygens_on_Si": 0.32, "share_of_its_oxygens_on_Hf": 0.79}}, "Si_O_Si_bridges": 43, "oxygens_on_one_Si": 10, "O_O_bonds": 0}, "structure_from_the_learned_potentials": {"cell_angstrom": [10.5, 10.5, 29.0], "elements": "O Si O O O Si Si Si Si O O Si O O Si O O Si O O O Si O O O O O Si Si Si O O O O O Si O Si O Si O O O Si Si O O O Si Si O O Si O Si O O O O O O Si O O Si O O O O O O Si Hf O O Hf O Hf O Hf O O Hf O Hf O O O O O Hf Hf Hf O O Hf O O O Hf O Hf O Hf O O O O Hf Hf Hf Hf O Hf O O O Hf O O O O O Hf O Hf O O O O Hf O O O O Hf O O O O O Hf O O O Ge Sc Sc Sc O O O O O Ge O O Sc Sc O Sc O O O O", "tags": "000101101000011110101101111000110100010111000001100111101000011001010111222211211122221111112221221122221111221112222112212122111112211121222211111111111111111111111", "positions_angstrom": [[9.705, 2.914, 5.498], [5.353, 4.503, 6.908], [2.316, 9.972, 6.022], [6.175, 3.528, 10.738], [0.91, 6.389, 7.838], [9.224, 6.468, 12.594], [5.848, 0.924, 13.284], [0.956, 6.766, 6.239], [1.48, 7.142, 11.874], [6.154, 0.969, 8.104], [7.594, 1.298, 5.936], [10.492, 2.656, 8.648], [0.578, 3.699, 7.552], [7.512, 8.568, 10.485], [4.788, 2.79, 11.155], [1.63, 7.3, 10.262], [2.003, 10.11, 10.608], [9.18, 1.547, 6.274], [5.366, 9.904, 10.102], [6.654, 5.392, 6.529], [1.261, 2.951, 11.586], [2.299, 10.059, 12.201], [1.204, 1.643, 9.026], [1.425, 0.446, 13.304], [8.397, 6.447, 16.22], [4.986, 2.057, 12.561], [9.452, 2.068, 12.569], [7.882, 5.614, 7.535], [3.874, 9.891, 6.559], [2.011, 6.292, 9.024], [0.015, 7.453, 12.465], [6.342, 6.184, 10.212], [5.508, 2.968, 6.392], [1.873, 5.594, 12.191], [10.183, 0.298, 5.925], [0.75, 9.684, 6.488], [4.953, 0.424, 5.856], [7.716, 7.066, 9.924], [9.308, 1.839, 7.873], [2.135, 4.281, 11.238], [8.065, 7.21, 13.467], [3.688, 3.921, 11.422], [0.666, 5.363, 5.416], [6.073, 1.426, 6.538], [3.725, 6.947, 6.721], [9.153, 5.271, 6.69], [5.13, 4.514, 8.53], [1.992, 4.809, 9.692], [10.317, 2.165, 11.253], [10.303, 4.247, 6.231], [4.221, 5.457, 6.264], [9.82, 3.146, 10.031], [0.902, 0.131, 9.515], [2.524, 1.106, 15.807], [6.316, 4.657, 9.62], [3.804, 10.355, 8.123], [10.244, 0.598, 10.624], [2.442, 7.147, 5.785], [4.506, 8.368, 6.484], [0.769, 9.697, 8.121], [0.193, 8.203, 6.022], [6.269, 9.286, 11.271], [6.746, 0.021, 12.256], [7.91, 7.113, 8.185], [4.909, 0.551, 9.073], [2.306, 8.399, 12.591], [7.689, 4.542, 8.756], [4.354, 1.798, 9.944], [3.37, 6.848, 8.318], [3.823, 10.292, 12.561], [8.766, 6.331, 10.985], [1.3, 1.283, 14.748], [0.933, 6.486, 23.146], [0.925, 2.484, 21.578], [0.933, 5.01, 21.762], [4.431, 1.232, 23.158], [7.786, 1.319, 17.37], [4.194, 8.752, 13.907], [2.683, 5.336, 23.578], [6.177, 0.856, 16.224], [6.26, 3.649, 19.952], [5.896, 7.941, 15.085], [6.181, 3.896, 22.052], [6.183, 0.084, 23.584], [0.93, 1.229, 23.157], [7.929, 10.263, 21.763], [9.634, 9.14, 19.986], [1.643, 3.237, 17.749], [2.828, 8.748, 19.882], [2.531, 3.71, 20.048], [9.17, 5.448, 17.636], [4.574, 1.887, 19.513], [7.932, 6.485, 23.148], [4.428, 7.733, 21.57], [0.931, 10.264, 21.756], [2.969, 9.892, 17.307], [2.68, 2.526, 23.532], [7.926, 2.486, 21.572], [4.362, 3.419, 18.191], [1.026, 2.312, 19.414], [6.184, 7.776, 23.526], [7.931, 1.234, 23.156], [4.432, 10.261, 21.769], [2.681, 3.894, 22.056], [9.726, 3.572, 19.857], [9.7, 6.869, 18.958], [4.159, 8.244, 17.765], [8.812, 3.176, 15.105], [6.181, 9.147, 22.054], [9.68, 9.15, 22.042], [7.996, 2.387, 19.291], [5.987, 4.896, 18.363], [10.433, 0.733, 15.472], [4.432, 6.48, 23.153], [2.675, 7.778, 23.523], [9.674, 2.53, 23.534], [7.927, 7.735, 21.563], [0.818, 8.126, 19.346], [1.644, 6.535, 18.569], [9.682, 5.341, 23.576], [4.431, 5.009, 21.763], [2.679, 1.044, 19.19], [9.682, 7.781, 23.513], [2.662, 4.933, 18.442], [4.428, 2.482, 21.573], [2.68, 9.147, 22.048], [3.164, 5.05, 16.479], [7.792, 3.903, 17.83], [7.268, 6.31, 18.793], [4.075, 6.707, 14.063], [7.98, 8.044, 19.383], [9.683, 0.086, 23.574], [6.182, 5.334, 23.576], [6.448, 4.698, 13.562], [6.884, 1.785, 14.227], [9.41, 0.03, 17.203], [2.677, 0.084, 23.577], [6.0, 8.634, 19.862], [7.931, 5.013, 21.76], [0.934, 7.735, 21.559], [6.178, 2.527, 23.527], [9.68, 3.898, 22.057], [6.372, 1.151, 19.599], [3.127, 8.882, 15.586], [4.668, 0.534, 17.512], [10.244, 4.131, 14.768], [3.35, 3.011, 16.384], [7.81, 8.124, 15.43], [6.804, 3.901, 15.203], [4.406, 6.075, 19.133], [5.315, 2.623, 15.911], [8.273, 8.936, 17.586], [1.115, 2.926, 14.542], [8.069, 10.201, 15.399], [4.4, 7.859, 19.53], [9.853, 1.232, 18.789], [0.931, 9.49, 17.773], [8.811, 1.328, 14.218], [6.016, 6.512, 13.358], [9.784, 5.107, 13.344], [4.304, 6.715, 16.071], [5.274, 10.494, 14.522], [0.067, 4.931, 16.268], [5.513, 8.212, 12.223], [5.802, 5.358, 16.411]]}, "structure_after_r2SCAN": {"cell_angstrom": [10.5, 10.5, 29.0], "elements": "O Si O O O Si Si Si Si O O Si O O Si O O Si O O O Si O O O O O Si Si Si O O O O O Si O Si O Si O O O Si Si O O O Si Si O O Si O Si O O O O O O Si O O Si O O O O O O Si Hf O O Hf O Hf O Hf O O Hf O Hf O O O O O Hf Hf Hf O O Hf O O O Hf O Hf O Hf O O O O Hf Hf Hf Hf O Hf O O O Hf O O O O O Hf O Hf O O O O Hf O O O O Hf O O O O O Hf O O O Ge Sc Sc Sc O O O O O Ge O O Sc Sc O Sc O O O O", "tags": "000101101000011110101101111000110100010111000001100111101000011001010111222211211122221111112221221122221111221112222112212122111112211121222211111111111111111111111", "positions_angstrom": [[9.705, 2.914, 5.498], [5.353, 4.503, 6.908], [2.316, 9.972, 6.022], [6.215, 3.438, 10.686], [0.91, 6.389, 7.838], [9.298, 6.298, 12.457], [5.921, 0.811, 13.154], [0.956, 6.766, 6.239], [1.494, 7.074, 11.848], [6.154, 0.969, 8.104], [7.594, 1.298, 5.936], [10.492, 2.656, 8.648], [0.578, 3.699, 7.552], [7.616, 8.522, 10.419], [4.828, 2.746, 11.161], [1.571, 7.268, 10.24], [2.077, 10.058, 10.484], [9.18, 1.547, 6.274], [5.417, 9.84, 9.99], [6.654, 5.392, 6.529], [1.367, 2.891, 11.498], [2.388, 9.969, 12.062], [1.204, 1.643, 9.026], [1.459, 0.334, 13.102], [8.313, 6.031, 15.921], [5.011, 1.985, 12.551], [9.595, 2.017, 12.554], [7.882, 5.614, 7.535], [3.874, 9.891, 6.559], [2.011, 6.292, 9.024], [0.045, 7.349, 12.481], [6.425, 6.116, 10.297], [5.508, 2.968, 6.392], [1.914, 5.536, 12.144], [10.183, 0.298, 5.925], [0.75, 9.684, 6.488], [4.953, 0.424, 5.856], [7.797, 7.015, 9.898], [9.308, 1.839, 7.873], [2.207, 4.244, 11.186], [8.065, 6.977, 13.244], [3.768, 3.918, 11.41], [0.666, 5.363, 5.416], [6.073, 1.426, 6.538], [3.725, 6.947, 6.721], [9.153, 5.271, 6.69], [5.13, 4.514, 8.53], [2.066, 4.794, 9.651], [10.405, 2.124, 11.217], [10.303, 4.247, 6.231], [4.221, 5.457, 6.264], [9.846, 3.133, 10.041], [0.93, 0.119, 9.485], [2.62, 0.854, 15.546], [6.327, 4.617, 9.623], [3.804, 10.355, 8.123], [10.285, 0.551, 10.596], [2.442, 7.147, 5.785], [4.506, 8.368, 6.484], [0.769, 9.697, 8.121], [0.193, 8.203, 6.022], [6.35, 9.244, 11.139], [6.826, 0.005, 12.068], [7.91, 7.113, 8.185], [4.909, 0.551, 9.073], [2.358, 8.328, 12.472], [7.689, 4.542, 8.756], [4.339, 1.761, 9.966], [3.37, 6.848, 8.318], [3.908, 10.204, 12.418], [8.924, 6.253, 10.822], [1.365, 1.11, 14.56], [0.919, 6.172, 22.732], [0.911, 2.17, 21.164], [0.919, 4.696, 21.348], [4.417, 0.918, 22.744], [7.934, 1.047, 16.991], [4.283, 8.591, 13.7], [2.669, 5.022, 23.164], [6.226, 0.602, 16.047], [6.212, 3.295, 19.564], [5.905, 7.698, 14.85], [6.167, 3.582, 21.638], [6.169, -0.23, 23.17], [0.916, 0.915, 22.743], [7.915, 9.949, 21.349], [9.607, 8.845, 19.569], [1.627, 2.93, 17.338], [2.824, 8.475, 19.456], [2.47, 3.459, 19.643], [9.166, 5.09, 17.347], [4.601, 1.591, 19.107], [7.918, 6.171, 22.734], [4.414, 7.419, 21.156], [0.917, 9.95, 21.342], [2.983, 9.617, 17.053], [2.666, 2.212, 23.118], [7.912, 2.172, 21.158], [4.298, 3.152, 17.848], [1.042, 2.018, 19.007], [6.17, 7.462, 23.112], [7.917, 0.92, 22.742], [4.418, 9.947, 21.355], [2.667, 3.58, 21.642], [9.707, 3.346, 19.403], [9.692, 6.556, 18.605], [4.191, 7.957, 17.394], [8.935, 3.005, 14.962], [6.167, 8.833, 21.64], [9.666, 8.836, 21.628], [8.025, 2.092, 18.878], [5.936, 4.598, 18.024], [10.522, 0.566, 15.299], [4.418, 6.166, 22.739], [2.661, 7.464, 23.109], [9.66, 2.216, 23.12], [7.913, 7.421, 21.149], [0.799, 7.812, 18.974], [1.654, 6.296, 18.13], [9.668, 5.027, 23.162], [4.417, 4.695, 21.349], [2.664, 0.751, 18.814], [9.668, 7.467, 23.099], [2.594, 4.648, 18.012], [4.414, 2.168, 21.159], [2.666, 8.833, 21.634], [3.148, 4.779, 16.075], [7.71, 3.588, 17.43], [7.263, 5.947, 18.517], [4.13, 6.533, 13.71], [7.959, 7.706, 19.009], [9.669, -0.228, 23.16], [6.168, 5.02, 23.162], [6.52, 4.506, 13.366], [6.981, 1.621, 14.099], [9.49, -0.332, 16.917], [2.663, -0.23, 23.163], [5.99, 8.327, 19.468], [7.917, 4.699, 21.346], [0.92, 7.421, 21.145], [6.164, 2.213, 23.113], [9.666, 3.584, 21.643], [6.41, 0.848, 19.128], [3.126, 8.668, 15.3], [4.679, 0.241, 17.264], [10.352, 3.941, 14.556], [3.406, 2.768, 15.995], [7.82, 7.814, 15.2], [6.906, 3.714, 15.016], [4.351, 5.774, 18.759], [5.386, 2.363, 15.72], [8.234, 8.61, 17.227], [1.256, 2.759, 14.381], [8.224, 9.877, 15.077], [4.393, 7.546, 19.14], [9.87, 0.918, 18.5], [0.908, 9.19, 17.41], [8.88, 1.116, 14.094], [6.039, 6.289, 13.022], [9.866, 4.913, 13.128], [4.286, 6.457, 15.736], [5.402, 10.287, 14.331], [0.174, 4.81, 16.023], [5.61, 8.153, 12.06], [5.747, 5.109, 16.112]]}, "run_times": ["melt and quench of 2 cells with the learned potential PET-MAD, 64 runs (165 atoms): 1,991 to 5,880 s each on 4 vCPUs (AMD EPYC, Intel Xeon).", "r²SCAN relaxation, 128 runs (165 atoms): 129 to 1,307 s each on 16 vCPUs (AMD EPYC, Intel Xeon).", "HSE06 single point, 4 runs (165 atoms): 437 to 1,139 s each on 16 vCPUs (AMD EPYC, Intel Xeon)."]}